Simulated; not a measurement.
{"formula": "Pa2O4S", "space_group": "R-3m", "property": "refractive index and optical absorption", "method": {"name": "r²SCAN with spin–orbit coupling, by independent particles, with the shift that would give HSE06's gap without the coupling, and without excitons, local fields or phonons", "program": "dft", "known_error": "In our tests it missed 15 measured gaps of compounds of Tl, Pb or Bi by 0.4 eV on average, mostly too low, and eight refractive indices were 4% too high."}, "notes": ["Each transition is smeared by 0.1 eV, which limits how well an onset is placed.", "r²SCAN misplaces the f levels of Pa, so the transitions from or to them are unreliable.", "The remaining notes are on the crystal's structure and ground state.", "Few compounds of Pa have been made, so a missing competing phase is likelier than usual.", "Where empty 5f levels set the gap, that in r²SCAN can be far narrower than a hybrid functional's, and we haven't tested it against measurement.", "With spin–orbit coupling a gap in r²SCAN is usually too narrow, so it needn't be nearer the real one than the gap without."], "caution": "The crystal's structure or ground state is in some doubt; see the notes after the results.", "structure": {"cell": {"a": 3.856, "c": 22.373}, "sites": [["Pa", "6c", 0, 0, 0.2369], ["O", "6c", 0, 0, 0.1385], ["O", "6c", 0, 0, 0.4234], ["S", "3a", 0, 0, 0]], "relaxed_in": "r²SCAN", "starting_structure": "a calculated one from the Alexandria database"}, "values": {"refractive_index_at_long_wavelengths": 2.8, "electronic_permittivity": 7.87, "refractive_index_at_589_nm": 3.23, "refractive_index_at_589_nm_by_polarisation": {"across c": 3.25, "along c": 3.2}, "birefringence_at_long_wavelengths": 0.02, "birefringence_at_589_nm": 0.048, "abbe_number": null, "onset_of_direct_absorption_at_1_per_μm_eV": 2.18, "onset_above_band_gap_eV": 0.09, "onset_of_direct_absorption_at_10_per_μm_eV": 2.53, "direct_absorption_at_589_nm_per_μm": 0, "efficiency_of_an_ideal_solar_cell_0.5_μm_thick_by_direct_absorption_percent": 17.6}, "ground_state": {"method": "r²SCAN", "program": "dft", "energy_above_hull_meV_per_atom": 17, "magnetic_order": "none"}, "notes_on_the_results": {"notes": ["Every transition is moved up by 0.85 eV, which without the coupling would make the least direct gap 2.56 eV, as in HSE06. The coupling narrows r²SCAN's least direct gap by 0.39 eV, to 1.33 eV, which the shift makes 2.18 eV. It narrows r²SCAN's band gap by 0.28 eV, and the same change turns the 2.37 eV in HSE06 into 2.10 eV.", "Some polarisation reaches 1 per μm at 2.18 eV, and at 2.27 eV all of them do, a spread of 0.09 eV. By axis, it is first reached at 2.18 eV across c and 2.27 eV along c.", "Up to 9 eV, the mean ε₂, smoothed by 0.1 eV, has peaks of 7.6 at 3.5 eV and 6.9 at 7.8 eV.", "The mean index rises by 0.3900 from 656 to 486 nm, for an Abbe number of 5.7, which doesn't count, since the crystal absorbs at or near those wavelengths.", "Sunlight (AM1.5G) offers 12.6 mA/cm² above the band gap of 2.10 eV, of which a film 500 nm thick on a mirror, with no reflection at its front, absorbs 10.7 by direct transitions. With only the radiative loss of a perfect absorber with that gap, a film's efficiency would be 17.6%.", "Without the coupling, by the same functional and shift, absorption would reach 1 per μm at 2.56 eV, which is 0.19 eV above its band gap of 2.37 eV; the index at 589 nm would be 3.17; a film's efficiency would be 10.4%.", "The remaining notes are on the crystal's structure and ground state.", "The crystal lies 17 meV per atom above another structure of this formula, one from our own calculations in space group Cmmm."]}, "run_times": {"this_property": ["r²SCAN single point (7 atoms, 100 k-points): 5 s on 4 vCPUs (Intel Xeon).", "HSE06 single point with band energies (7 atoms, 196 k-points, bands at 3 k-points): 44 s on 16 vCPUs (Intel Xeon).", "r²SCAN+SOC single point with band energies (7 atoms, 100 k-points, with a search for the band edges over many further k-points): 6 s on 16 vCPUs (AMD EPYC).", "r²SCAN+SOC single point with independent-particle optics (7 atoms, 256 k-points, 32,000-point k-mesh for the optics, 92 empty bands): 28 min on 32 vCPUs (Intel Xeon).", "r²SCAN single point with independent-particle optics (7 atoms, 256 k-points, 32,000-point k-mesh for the optics, 74 bands): 41 s on 16 vCPUs (AMD EPYC).", "r²SCAN single point with independent-particle optics (7 atoms, 242 k-points, 121-point k-mesh for the optics, 74 bands, k·p interpolation between the k-points): 33 s on 4 vCPUs (Intel Xeon).", "Together these used 15 vCPU-hours."]}}